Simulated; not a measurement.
{"formula": "CsWH2F8", "space_group": "P-1", "property": "Bader charges", "method": {"name": "r²SCAN+U (U = 3 eV on W), with Bader's analysis of the density", "program": "our DFT code", "known_error": "In our tests on over 100 crystals, our DFT code's and VASP's mean charges of an element differed by 0.01 e in the median, and by about 0.3 e at most, in perchlorates, where our DFT code's match a calculation with all the electrons."}, "notes": ["Sites are numbered by element in the order of the structure's list, and are given only where an element's atoms differ by 0.05 e or more.", "A Bader charge is not an oxidation state: in a salt it's usually smaller, and in an alloy it also counts how the atoms share the space.", "Our own script averages the atoms' charges, and gives any maximum of the density on a bond between two like atoms of a non-metal or metalloid to those atoms.", "The values leave out spin–orbit coupling.", "The remaining notes are on the crystal's structure and ground state.", "The gap in r²SCAN+U may be too narrow, but a U on Mo or W can also open a gap in a crystal that is really a metal.", "The magnetic orders were compared without spin–orbit coupling, which is strong on W, and can change which is lowest.", "r²SCAN+U can choose the wrong magnetic order, or give one to a crystal that really has none.", "A U can give moments to a compound with one d electron that really has none, as it does the metal SrVO₃, and VO₂, whose ions really pair."], "caution": "The crystal's structure or ground state is in some doubt; see the notes after the results.", "structure": {"cell": {"a": 5.007, "b": 5.164, "c": 8.423, "alpha": 83.36, "beta": 89.9, "gamma": 67.45}, "sites": [["Cs", "1a", 0, 0, 0], ["W", "1b", 0, 0, 0.5], ["H", "2i", 0.4435, 0.3297, 0.2192], ["F", "2i", 0.2278, 0.7865, 0.3406], ["F", "2i", 0.2115, 0.2257, 0.4825], ["F", "2i", 0.2584, 0.7607, 0.6776], ["F", "2i", 0.3274, 0.3461, 0.1263]], "relaxed_in": "r²SCAN+U (U = 3 eV on W)", "starting_structure": "a calculated one from the Alexandria database"}, "values": {"mean_charges_e": {"Cs": 0.96, "W": 3.2, "H": 0.76, "F": -0.71}, "charges_of_unlike_sites_e": {"F1": -0.7, "F2": -0.64, "F3": -0.72, "F4": -0.78}, "mean_basin_volumes_Å3": {"Cs": 36.2, "W": 9.4, "H": 1.1, "F": 16.8}}, "ground_state": {"method": "r²SCAN+U", "program": "our DFT code", "energy_above_hull_meV_per_atom": 29, "magnetic_order": "ferromagnetic", "kind_of_order_is_decided_in_this_method": false}, "notes_on_the_results": {"notes": ["The basins leave out 9% of the cell, where the density is under 0.001 electrons per bohr³.", "The remaining notes are on the crystal's structure and ground state.", "The magnetic order is undecided, since the lowest states are too close to rank with confidence.", "The gap depends on the order: in r²SCAN+U and on the same k-points, another state, with opposed spins and no net moment, has a gap that is 0.12 eV wider."]}, "run_times": {"this_property": ["Our DFT code, r²SCAN+U single point with Bader charges (12 atoms, 224 k-points, spin-polarised): 30 s on 16 vCPUs (Intel Xeon)."]}}